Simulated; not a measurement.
{"formula": "Lu2SiO5", "space_group": "C2/c", "property": "point defect", "of": {"defect": "Tb on Lu's site", "site": ["Lu", "8f", 0.0371, 0.2438, 0.4675]}, "method": {"name": "r²SCAN supercell at one k-point, searched from several starting structures in PBEsol, corrected for its size, and set against HSE06's band edges, with the 4f electrons of Tb held in the core, as many as Tb³⁺ has", "program": "VASP 6.6.1, with our DFT code for the band edges and the permittivity, and pydefect 0.10.1 for the correction", "known_error": "This sort of defect wasn't checked systematically, but donors' levels deeper than 0.1 eV were 0.4 eV from measured ones on average, and anion vacancies' 0.6 eV; any level at which the 4f shell of Tb gains or loses an electron is missing, and so is any charge that needs one; formation energies were 0.5 eV off for Schottky and Frenkel pairs, nearly all in halides, and a like calculation of neutral oxygen vacancies was 0.8 eV off."}, "notes": ["The 4f electrons of Tb are held in the core, so any band edge, level or trapping that they would bring is left out.", "An electron that might trap itself beside it wasn't sought. Only the nearest neighbours are listed, so longer bonds may be left out.", "The remaining notes are on the crystal's structure and ground state.", "The gap in r²SCAN is typically 20 to 30% too narrow, by our tests."], "caution": "Some of these results are doubtful; see the notes after them.", "structure": {"cell": {"a": 14.256, "b": 6.641, "c": 10.225, "beta": 122.16}, "sites": [["Lu", "8f", 0.0371, 0.2438, 0.4675], ["Lu", "8f", 0.1408, 0.1225, 0.8371], ["Si", "8f", 0.1823, 0.4076, 0.3067], ["O", "8f", 0.0177, 0.0969, 0.8976], ["O", "8f", 0.0889, 0.4918, 0.1367], ["O", "8f", 0.1203, 0.2108, 0.325], ["O", "8f", 0.2018, 0.1502, 0.6769], ["O", "8f", 0.202, 0.4281, 0.9367]], "relaxed_in": "r²SCAN", "starting_structure": "a measured one from the Crystallography Open Database"}, "values": {"stable_charges": null, "transition_levels": null, "formation_energy_with_fermi_level_at_valence_band_top_eV": null, "formation_energy_with_fermi_level_in_mid_gap_eV": null}, "ground_state": {"method": "r²SCAN", "program": "our DFT code", "energy_above_hull_meV_per_atom": 0, "magnetic_order": "none"}, "notes_on_the_results": {"notes": ["Charges from +2 to −2 were calculated, in a supercell of 96 atoms whose images lie 10.2 Å apart. There, at one mean-value k-point, away from Γ, VASP relaxed 18 defect structures with PBEsol, and then, with r²SCAN, the best at each charge that the defect held. A relaxation stops, often at its first step in the second functional, once it is predicted to gain under 4 meV more in the first or 8 meV in the second, and that gain is counted. One that runs out of steps may have up to 50 meV left. The size correction (after Kumagai and Oba) uses a static permittivity of 9.4 to 12.2 by axis. Of two sites it is on the one that is lowest at a charge of 0, by 0.18 eV in PBEsol. Its other charges were started only there, and on another site its levels may differ.", "The band edges are HSE06's, by our DFT code, 6.3 eV apart. Aligned by the mean electrostatic potential, HSE06's valence-band top lies 0.91 eV below r²SCAN's, and its conduction-band bottom 0.32 eV above r²SCAN's, whose gap is 5.02 eV with the supercell's settings. Unless it is said below, a deep level stays put while those edges move, so its depth changes by that edge's shift.", "The defect's levels aren't settled, since r²SCAN puts Lu's 4f levels so high that they make much of the valence-band top, and would take a hole that belongs elsewhere.", "What follows is what came out all the same, and none of it is settled. As the Fermi level rises through the gap, the defect's charge goes from +1 to 0. (+1/0) lies 0.72 eV above the valence-band top and 5.53 eV below the conduction-band bottom: its hole traps itself on a pair of O that were 2.74 Å apart. That comes from the closed shell's own orbital, counted from the band edge, which avoids the self-interaction that spreads such a carrier. This level moves with that edge, so HSE06's shift is no part of its depth. This study doesn't try the perfect crystal, which may trap a hole as deeply by itself.", "At a charge of 0, it has 7 O at 2.20 to 2.56 Å, where Lu had 7 O at 2.15 to 2.62 Å. At a charge of +1 the defect has the trapped hole. It is shared by two O, which close from 2.74 to 2.43 Å and hold 36% of its orbital each.", "Formation energy, not settled: −0.10 eV with the Fermi level in mid-gap (−0.82 eV at the valence-band top and −0.10 eV at the conduction-band bottom), under the conditions of growth that favour the defect most, with chemical potentials, counted from the elements at 0 K, of −8.18 eV for Tb and −8.00 eV for Lu, in equilibrium with solid Tb₂SiO₅ (structure by analogy). Where the energy is below zero, the defect would form until it had moved the Fermi level. The competing phases have Tb only as trivalent, so a real phase with another valence could raise the defect's least cost.", "At a charge of +1 the defect can capture an electron from the conduction-band bottom, which frees 5.53 eV. Its luminescence isn't settled, since its levels aren't, so these numbers are only for information. The atoms then move, by 3.9 amu^½ Å in mass-weighted distance, and give 1.25 eV to phonons, so the emission peaks at 4.29 eV. Of that relaxation, 0.35 eV is the correction for the cell's size, mostly for the ions' polarisation beyond it. The motion and its forces are only those within the cell. By the forces that set off that motion, the phonons' mean energy is 53 meV, and so the Huang–Rhys factor is 23. That makes the band 0.61 eV wide at half its height in the cold, and 0.69 eV at 300 K. The two states' parabolas cross 3.7 eV up, which is the classical barrier to capture without light. Any error in HSE06's gap passes into these energies.", "The remaining notes are on the crystal's structure and ground state.", "An estimate puts this formula's other structure higher. It rests on a stored DFT result in our DFT code's r²SCAN."]}, "run_times": {"this_property": ["Our DFT code, r²SCAN single point (32 atoms, 30 k-points): 24 s on 4 vCPUs (AMD EPYC).", "Our DFT code, HSE06 single point (32 atoms, 16 k-points): 1.9 min on 16 vCPUs (AMD EPYC).", "Our DFT code, r²SCAN single point with band energies (32 atoms, 60 k-points, bands at 4 k-points): 16 s on 16 vCPUs (AMD EPYC).", "Our DFT code, r²SCAN DFPT Γ-point phonons, permittivity and Born charges with their ground state (32 atoms, 30 k-points, further k-points of its own for the field's response): 1.9 min on 16 vCPUs (AMD EPYC).", "pydefect, finite-size charge corrections, 20 runs: 2 to 6 s each on 4 vCPUs, summing to 63 s.", "Its runs, timed or not, include those on the perfect crystal, and any on an element, but not those behind its hull of competing phases."]}}